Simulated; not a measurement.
{"step": "HCOOH* → CHOH* + O*", "covered_by": "CH2CHCH2*, 3 in the cell, or 3.0 a nm²", "face": "Rh(111)", "about": "Part of a network of reactions for the thermal atomic layer deposition of Rh on itself. The slab was cut from the crystal at rev-vdW-DF2's lattice (a = 3.811 Å), and is 6.6 Å thick, with its lowest 50% of atoms held. In rev-vdW-DF2's tests of this slab with Cl, CO and an adatom, a finer k-mesh than the energies' moved an energy of adsorption by up to 0.01 eV (0.6%), a wider cell (where the site was the same) by 0.04 eV (2.1%), and more held layers by 0.06 eV (3.0%), where the percentages are of those energies' mean size. The clean slab has no moment in rev-vdW-DF2, but r²SCAN+rVV10 has a magnetic state that is 3 meV an atom lower, which isn't used.", "method": "Plane-wave PAW DFT in our DFT code. rev-vdW-DF2 made the structures and vibrations, from starts that learned potentials proposed, and r²SCAN+rVV10, optB88-vdW and RPBE are single points on those structures. optB88-vdW is close kin to rev-vdW-DF2, so their agreement shows little. RPBE has no dispersion, so it binds large fragments too weakly, to the slab and to each other. A star marks what is adsorbed. Energies are electronic, with no zero-point energy unless they say so. PET-MAD ran with D3 dispersion. The slab is Rh64, with its lowest 32 atoms held, in a cell of 1.01 nm² by 22.5 Å, with a dipole correction. Its k-mesh is 2×2 shifted for structures and 3×3 shifted for energies, which are extrapolated from a Gaussian smearing of 0.2 eV. Each energy had a search for lower electronic states. rev-vdW-DF2's also tested for a magnet, and the other methods have spin only where it found one. In a bond or a structure the slab's atoms are marked (s) and the layer's (l), and z is from the slab's highest atom under the layer alone. Atoms count as bonded within 1.22 times the sum of their covalent radii plus 0.1 Å, and hollows of different stacking aren't told apart. Wavenumbers are with the slab held still, so by the reduced mass the stretch of a bond to one of its atoms is too low, by up to about half where that atom is much the lighter. The layer is held still too, so the stretch of a heavy atom's bond to one of its light atoms can be several times too low. The layer's copies are spectators, and whatever the equation names is added to them. Every structure has that same count, which stay whole on the slab but are arranged anew, and its energy is taken against the layer alone, as its own search arranged it, which needn't be the lowest way. What is added can squeeze the spectators into the rest of a small cell, which can cost more than on a wide face at this coverage. Only a metal atom that is added, bare or in a complex, may bond to spectators, and not if one of its ligands is their like. Any other bond to one counts as another species, and so as another step. Whether such a layer would form, or last at a process's temperature, isn't tested here. Each reactant and product is at its lowest found, in a cell of its own with the whole layer.", "the_layer_alone_in_rev-vdW-DF2": {"copies_by_their_bonds": {"C to 1 Rh (×3)": 3}}, "search": "The learned potential PET-MAD began 18 scans and 40 guesses with the bonds half made, tried tops in 64 further arrangements of the spectators, and refined the lowest. DFT tried 3 of its lowest paths, and a lower one may exist. Moves between sites, of the spectators too, are taken to be faster than the step.", "known_errors": ["Against 15 barriers of small molecules on Ru, Rh, Ir and NiAl, derived from measurements (three are those of functionals that match molecular beams, one of them RPBE), the mean absolute error was 0.41 eV (46% of the mean size) in rev-vdW-DF2, 0.50 (55%) in r²SCAN+rVV10, 0.35 (39%) in optB88-vdW and 0.16 (18%) in RPBE. On average rev-vdW-DF2 put the 7 from the gas 0.56 eV (77%) too low, the 5 splittings on the surface 0.29 eV (31%) too low and the 3 recombinations 0.28 eV (22%) too high. In rev-vdW-DF2, 29 differences between them of over 0.2 eV (0.87 on average) were 58% off, and 86% had the right sign. So rev-vdW-DF2 missed our pass mark (0.2 eV and 25%, with differences under 50% off and 85% right in sign). RPBE met it. Trends between faces are barely tested. No measured case had a halogen, a precursor or a large ligand, or was on Mo or a silicide.", "That check is of clean faces. Among spectators only two values were checked, water's binding among O on Ru and CO's barrier to burning among O on Rh (with 0.44 of a layer, against the measured 0.5), and the mean absolute error was 0.18 eV (20% of the mean size) in rev-vdW-DF2, 0.33 (37%) in r²SCAN+rVV10, 0.18 (21%) in optB88-vdW and 0.27 (30%) in RPBE. These are too few for a pass.", "A lower arrangement may exist. A fragment that is no step's reactant has seldom had such a start.", "Of 161 random states and tops on covered faces, a search twice as long from another seed found one lower by over 0.1 eV for 29 (18%), by 1.12 eV at most, and only a higher one for 25. It found one for 1 of the 2 that had none.", "In 14 random cases with no spin in the narrower cells, VASP's r²SCAN+rVV10 gave the saddles' heights over their two ends within 0.008 eV of this program's on average (1.0% of their mean size), and 0.04 eV at worst."], "outcome": "The top is a saddle that was converged on DFT's forces, with a negative curvature along its mode. DFT relaxations from its two sides gave the structures before and after it. Those could stop at 0.05 eV/Å, so either may be a shelf and no true minimum.", "top_above_the_reactants_eV": {"covered": {"rev-vdW-DF2": 0.92, "r²SCAN+rVV10": 0.92, "optB88-vdW": 0.94, "RPBE": 1.23, "range": "0.31 eV, 31% of their mean size (0.02 eV without RPBE)"}, "clean": {"rev-vdW-DF2": 1.03, "r²SCAN+rVV10": 1.04, "optB88-vdW": 1.04, "RPBE": 1.3}}, "top_above_the_free_molecule_eV": {"covered": {"rev-vdW-DF2": 0.31, "r²SCAN+rVV10": 0.1, "optB88-vdW": 0.27, "RPBE": 1.59, "range": "1.49 eV, 263% of their mean size (0.21 eV without RPBE)", "signs": "agree"}, "clean": {"rev-vdW-DF2": 0.29, "r²SCAN+rVV10": 0.11, "optB88-vdW": 0.27, "RPBE": 1.21}}, "top_above_the_products_eV": {"covered": {"rev-vdW-DF2": 0.75, "r²SCAN+rVV10": 0.82, "optB88-vdW": 0.7, "RPBE": 0.67, "range": "0.15 eV, 20% of their mean size (0.12 eV without RPBE)"}, "clean": {"rev-vdW-DF2": 0.84, "r²SCAN+rVV10": 0.92, "optB88-vdW": 0.81, "RPBE": 0.82}}, "reaction_energy_eV": {"covered": {"rev-vdW-DF2": 0.17, "r²SCAN+rVV10": 0.1, "optB88-vdW": 0.24, "RPBE": 0.56, "range": "0.46 eV, 172% of their mean size (0.14 eV without RPBE)", "signs": "agree"}, "clean": {"rev-vdW-DF2": 0.19, "r²SCAN+rVV10": 0.12, "optB88-vdW": 0.23, "RPBE": 0.47}}, "rise_of_the_top_from_the_clean_face_eV": {"rev-vdW-DF2": 0.01, "r²SCAN+rVV10": -0.01, "optB88-vdW": 0.0, "RPBE": 0.39, "range": "0.40 eV, 390% of their mean size (0.02 eV without RPBE)", "signs": "too near zero to tell"}, "rates": {"about": "By transition-state theory, at kT/h over the highest in free energy of the top and the two sides, with no tunnelling, diffusion or count of equivalent paths. Where two fragments meet, a constant is per site, and is to be multiplied by both coverages. The adsorbate's atoms vibrate harmonically on a rigid slab, with imaginary modes and those under 50 cm⁻¹ raised to that, which understates the entropy of what is loosely bound. They leave out the layer's own vibrations and the entropy of its arrangements.", "°C": [200, 300, 400], "forward": {"rev-vdW-DF2_zero_point_change_to_the_top_eV": -0.03, "rev-vdW-DF2_prefactor_over_the_top_at_300_°C_per_s": "9.2e+11", "log10_rate_constant_per_s": {"rev-vdW-DF2": [2.4, 4.1, 5.3], "r²SCAN+rVV10": [2.5, 4.1, 5.3], "optB88-vdW": [2.3, 4.0, 5.2], "RPBE": [-0.9, 1.4, 3.0], "range": [3.4, 2.7, 2.3], "range_without_RPBE": [0.2, 0.1, 0.1]}}, "backward": {"rev-vdW-DF2_zero_point_change_to_the_top_eV": 0.01, "rev-vdW-DF2_prefactor_over_the_top_at_300_°C_per_s": "6.8e+12", "log10_rate_constant_per_s": {"rev-vdW-DF2": [4.8, 6.2, 7.2], "r²SCAN+rVV10": [4.0, 5.6, 6.7], "optB88-vdW": [5.3, 6.6, 7.6], "RPBE": [5.6, 6.9, 7.8], "range": [1.6, 1.3, 1.1], "range_without_RPBE": [1.3, 1.0, 0.9]}}, "from_the_gas": {"about": "Of an ideal gas that is trapped at every collision, and then either leaves or takes this step, on 15 sites a nm². It assumes a free way to where the path begins, which may be a ready hole in the layer, so the real chance may be orders of magnitude lower.", "collisions_per_site_and_s_at_10_Pa": [12000.0, 11000.0, 10000.0], "log10_chance_per_collision_if_the_way_in_is_free": {"rev-vdW-DF2": [-7.7, -7.1, -6.7], "r²SCAN+rVV10": [-5.5, -5.3, -5.1], "optB88-vdW": [-7.4, -6.8, -6.4], "RPBE": [-21.5, -18.5, -16.3], "range": [16.0, 13.2, 11.2], "range_without_RPBE": [2.2, 1.8, 1.6]}}}, "in_rev-vdW-DF2": {"apart": {"HCOOH*": "O to 1 Rh", "CHOH*": "C to 2 Rh", "O*": "O to 3 Rh"}, "along_the_path": {"before": {"eV_against_the_top_on_the_structures_mesh": -0.73, "parting_O1–C2_Å": 1.39, "bonded": "O to 2 Rh; C to 1 Rh"}, "top": {"eV_against_the_top_on_the_structures_mesh": 0.0, "parting_O1–C2_Å": 2.07, "bonded": "O to 2 Rh; C to 1 Rh"}, "after": {"eV_against_the_top_on_the_structures_mesh": -0.55, "parting_O1–C2_Å": 3.06, "bonded": "O to 3 Rh; C to 1 Rh"}}, "at_the_top": {"bonds_to_the_slab_Å": {"O1–Rh(s)": [2.0, 2.01], "C2–Rh(s)": [1.94]}, "own_bonds_Å": {"C2–H3": 1.1, "C2–O4": 1.33, "O4–H5": 1.0}, "bader_charge_e": -0.64, "bader_charges_e": {"O1": -0.77, "C2": 0.62, "H3": 0.07, "O4": -1.08, "H5": 0.53}, "work_function_eV": {"the_layer_alone": 4.13, "with_it": 4.35}, "wavenumbers_cm-1": "350i 101 125 248 290 358 467 540 597 910 1138 1193 1349 2994 3161", "to_the_nearest_spectators_Å": ["H5–H(l) 2.16", "O1–H(l) 2.38", "O1–H(l) 2.67"], "structure_Å": "O1 0.00 0.00 1.32; C2 -1.74 -1.01 1.81; H3 -1.14 -1.72 2.39; O4 -2.40 -0.19 2.62; H5 -2.97 0.38 2.04; Rh(s) -0.82 1.08 -0.15; Rh(s) 0.52 -1.24 -0.16; Rh(s) -2.19 -1.26 -0.06; H(l) -4.25 2.09 2.32; H(l) 2.22 0.11 2.17; H(l) 0.14 2.41 2.46"}}, "notes": ["In RPBE the reactant lies above the free molecule at this structure, so barriers and rates from that state mean little there."], "doubts": ["Some of these results are doubtful; see the notes after them."], "notes_on_the_results": {"doubts": ["In rev-vdW-DF2 1 of 5 starts of HCOOH* on the clean face didn't stay as they were. The lowest of those became COOH* + H*, 0.43 eV below the given state, which may be short-lived."]}, "run_times": ["a search for a fragment's layers with the learned potential PET-MAD (136 atoms): 3,012 s on 16 vCPUs (AMD EPYC).", "anneals by molecular dynamics, and relaxations with a learned potential, and not DFT (88 atoms): 107 s on one shared H100.", "relaxations with a learned potential, and not DFT (88 atoms): 1 s on one shared H100.", "rev-vdW-DF2 relaxation of a slab in our DFT code, 5 runs (88 atoms): 58 to 105 s each on 16 vCPUs (AMD EPYC).", "rev-vdW-DF2 single point on a slab in our DFT code, with a search for lower electronic states, 4 runs (88 to 93 atoms): 24 to 603 s each on 16 vCPUs (AMD EPYC, Intel Xeon).", "a search for a fragment's poses with the learned potential PET-MAD (69 atoms): 564 s on 16 vCPUs (AMD EPYC).", "a search for a step's saddles with the learned potential PET-MAD, 2 runs (69 to 93 atoms): 358 to 2,005 s each on 16 vCPUs (AMD EPYC, Intel Xeon).", "a search for a fragment's poses among spectators with the learned potential PET-MAD (93 atoms): 497 s on 16 vCPUs (AMD EPYC).", "rev-vdW-DF2 search for a saddle and its ends in our DFT code, with the learned potential PET-MAD choosing the steps (93 atoms): 749 s on 16 vCPUs (AMD EPYC).", "r²SCAN+rVV10 single point on a slab in our DFT code, with a search for lower electronic states, 2 runs (88 to 93 atoms): 127 to 301 s each on 16 vCPUs (AMD EPYC, Intel Xeon).", "optB88-vdW single point on a slab in our DFT code, with a search for lower electronic states, 2 runs (88 to 93 atoms): 74 to 103 s each on 16 vCPUs (AMD EPYC, Intel Xeon).", "RPBE single point on a slab in our DFT code, with a search for lower electronic states, 2 runs (88 to 93 atoms): 41 to 69 s each on 16 vCPUs (AMD EPYC).", "rev-vdW-DF2 force constants of an adsorbate by finite differences in our DFT code (93 atoms): 720 s on 16 vCPUs (AMD EPYC)."]}